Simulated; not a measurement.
{"formula": "Rb3CePa2Te6", "space_group": "C2/m", "property": "band gap", "method": {"name": "HSE06, without phonons or spin–orbit coupling", "program": "dft", "known_error": "In our tests HSE06 left no gap in two magnets that are measured to have one of about 1 eV or more."}, "notes": ["The calculation keeps the crystal's symmetry, so it could miss a gap that needs orbitals or charges to order, or atoms to pair.", "The remaining notes are on the crystal's structure and ground state.", "Few compounds of Pa have been made, so a missing competing phase is likelier than usual.", "r²SCAN leaves the 4f electron of trivalent Ce at the Fermi level, which can make an insulator a metal. A partly filled 4f shell has several states in r²SCAN, and a calculation can end in one that is up to 0.1 eV per atom above the lowest.", "A partly filled 5f shell has several states in r²SCAN, and a calculation can end in one that is up to 0.1 eV per atom above the lowest, with another gap and another ranking of the magnetic orders. In our tests, r²SCAN's volumes for metals with moments on uranium, plutonium or americium ran from 6% too small to 15% too large.", "The ground state's moments on protactinium are the spins alone, without the orbital moments that spin–orbit coupling brings. The real moments on protactinium, and their order, may be quite different, and in many such metals they vanish.", "DFT can miss strong correlation in the 5f bands of protactinium, so the real states at the Fermi level may be quite different.", "r²SCAN+rVV10 can give a metal moments that are too large, or that the real one lacks, and can choose the wrong order."], "values": {"band_gap_eV": 0.0}, "structure": {"cell": {"a": 7.938, "b": 13.587, "c": 8.924, "beta": 106.78}, "sites": [["Rb", "2a", 0, 0, 0], ["Rb", "4g", 0, 0.3352, 0], ["Ce", "2d", 0, 0.5, 0.5], ["Pa", "4h", 0, 0.166, 0.5], ["Te", "4i", 0.2315, 0, 0.7098], ["Te", "8j", 0.2403, 0.3303, 0.7094]], "relaxed_in": "r²SCAN+rVV10", "starting_structure": "a calculated one from the Alexandria database"}, "ground_state": {"method": "r²SCAN+rVV10", "program": "dft", "energy_above_hull_meV_per_atom": 27, "band_gap_eV": 0.0, "band_gap_with_spin_orbit_eV": 0.0, "magnetic_order": "ferromagnetic"}, "notes_on_the_results": {"notes": ["It isn't counted as a half-metal in HSE06: the minority spin has a gap of 2.14 eV, but the Fermi level lies at or beyond its upper edge."]}, "run_times": {"this_property": ["HSE06 single point with band energies, with its SCF unconverged, 7 runs (12 atoms, 36 k-points, bands at 11 k-points, spin-polarised): 2.0 to 7.2 min each on 32 vCPUs (Intel Xeon), summing to 32 min.", "HSE06 single point with band energies (12 atoms, 36 k-points, bands at 11 k-points, spin-polarised): 56 min on 32 vCPUs (Intel Xeon).", "PBEsol+U single point, 3 runs (12 atoms, 8 k-points, spin-polarised): 51 s to 8.4 min each on 4 vCPUs (Intel Xeon), summing to 11 min.", "PBEsol+U search for the lowest filling of the orbitals (12 atoms, 8 k-points, spin-polarised, light settings): 19 min on 4 vCPUs (Intel Xeon).", "Together these used 49 vCPU-hours."]}}